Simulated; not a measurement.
{"series": "The ions of WHₙCl4, in the gas", "what_changes": "the number of H ligands, n", "about": "These values are gathered from the members' own records, and the series may have further members that aren't given here. A pair of members is compared in the methods that have both. The methods disagree on it if two put it in opposite orders, each by more than any stated margin, and it's otherwise too close to tell if one is within that margin. Signs are counted likewise. A percentage is null where the mean size is within the margin. Agreement between methods doesn't show that they're right.", "quantities": [{"quantity": "the vertical ionisation energy, in eV", "methods_and_checks": ["Single points in PySCF, in a triple-zeta basis with diffuse functions (quadruple zeta for CCSD(T)), on ωB97X-D3(BJ) structures, with a shared spin–orbit shift and, unless the value is vertical, zero-point energy. A member may never have been made. The check that follows covers only the members that are marked as within it. On 24 measured vertical ionisation energies of transition metals' compounds (d⁰ and d¹⁰ halides and oxides, metallocenes and two carbonyls), ωB97M-V is off by a mean of 0.22 eV (2.3%), which passes the limit of 5% that was set beforehand, as do its trends."], "members": [{"member": "WCl4", "ωB97M-V": 8.52, "PBE0-D3(BJ)": 8.37, "r²SCAN-D4": 8.2, "B2GP-PLYP-D3(BJ)": 8.2, "CCSD(T)": 8.32}, {"member": "WHCl4", "ωB97M-V": 8.55, "PBE0-D3(BJ)": 8.34, "r²SCAN-D4": 8.11, "B2GP-PLYP-D3(BJ)": 8.16, "CCSD(T)": 8.31}, {"member": "WH2Cl4", "ωB97M-V": 10.37, "PBE0-D3(BJ)": 10.07, "r²SCAN-D4": 9.84, "B2GP-PLYP-D3(BJ)": 10.12, "CCSD(T)": 10.29}], "agreement": {"margin": 0.05, "all methods": {"on_each_member's_sign": {"agree": 3, "disagree": 0}, "on_each_pair's_order": {"agree": 2, "disagree": 0, "too_close_to_tell": 1}}, "PBE0-D3(BJ) against ωB97M-V": {"on_each_member's_sign": {"agree": 3, "disagree": 0}, "on_each_pair's_order": {"agree": 2, "disagree": 0, "too_close_to_tell": 1}, "mean_difference": -0.22, "mean_absolute_difference_as_percent_of_the_mean_size": 2.4, "mean_absolute_difference_in_changes_between_members_as_percent_of_their_mean_size": 8.1}, "r²SCAN-D4 against ωB97M-V": {"on_each_member's_sign": {"agree": 3, "disagree": 0}, "on_each_pair's_order": {"agree": 2, "disagree": 0, "too_close_to_tell": 1}, "mean_difference": -0.43, "mean_absolute_difference_as_percent_of_the_mean_size": 4.7, "mean_absolute_difference_in_changes_between_members_as_percent_of_their_mean_size": 11.4}, "B2GP-PLYP-D3(BJ) against ωB97M-V": {"on_each_member's_sign": {"agree": 3, "disagree": 0}, "on_each_pair's_order": {"agree": 2, "disagree": 0, "too_close_to_tell": 1}, "mean_difference": -0.32, "mean_absolute_difference_as_percent_of_the_mean_size": 3.5, "mean_absolute_difference_in_changes_between_members_as_percent_of_their_mean_size": 7.6}, "CCSD(T) against ωB97M-V": {"on_each_member's_sign": {"agree": 3, "disagree": 0}, "on_each_pair's_order": {"agree": 2, "disagree": 0, "too_close_to_tell": 1}, "mean_difference": -0.173, "mean_absolute_difference_as_percent_of_the_mean_size": 1.9, "mean_absolute_difference_in_changes_between_members_as_percent_of_their_mean_size": 8.6}}}, {"quantity": "the adiabatic ionisation energy, in eV", "methods_and_checks": ["Single points in PySCF, in a triple-zeta basis with diffuse functions (quadruple zeta for CCSD(T)), on ωB97X-D3(BJ) structures, with a shared spin–orbit shift and, unless the value is vertical, zero-point energy. A member may never have been made. Each ion has the lowest form that any start reached. Other isomers weren't searched for, and may lie lower. The check that follows covers only the members that are marked as within it. On 23 measured adiabatic ionisation energies of transition metals' compounds (small oxides, carbonyls, Cp compounds and three monofluorides), ωB97M-V is off by a mean of 0.22 eV (2.9%), which passes the limit of 5% that was set beforehand, as do its trends."], "members": [{"member": "WCl4", "ωB97M-V": 8.25, "PBE0-D3(BJ)": 8.09, "r²SCAN-D4": 7.96, "B2GP-PLYP-D3(BJ)": 7.98, "CCSD(T)": 8.13}, {"member": "WHCl4", "ωB97M-V": 8.32, "PBE0-D3(BJ)": 8.11, "r²SCAN-D4": 7.94, "B2GP-PLYP-D3(BJ)": 8.0, "CCSD(T)": 8.16}, {"member": "WH2Cl4", "note": "WH2Cl4⁺ has 1 new H–H contact at a bonding distance (0.75 Å). So this value isn't comparable with an intact ion's.", "ωB97M-V": 7.59, "PBE0-D3(BJ)": 7.62, "r²SCAN-D4": 7.62, "B2GP-PLYP-D3(BJ)": 7.57, "CCSD(T)": 7.69}], "agreement": {"margin": 0.05, "all methods": {"on_each_member's_sign": {"agree": 3, "disagree": 0}, "on_each_pair's_order": {"agree": 2, "disagree": 0, "too_close_to_tell": 1}}, "PBE0-D3(BJ) against ωB97M-V": {"on_each_member's_sign": {"agree": 3, "disagree": 0}, "on_each_pair's_order": {"agree": 2, "disagree": 0, "too_close_to_tell": 1}, "mean_difference": -0.113, "mean_absolute_difference_as_percent_of_the_mean_size": 1.7, "mean_absolute_difference_in_changes_between_members_as_percent_of_their_mean_size": 32.9}, "r²SCAN-D4 against ωB97M-V": {"on_each_member's_sign": {"agree": 3, "disagree": 0}, "on_each_pair's_order": {"agree": 2, "disagree": 0, "too_close_to_tell": 1}, "mean_difference": -0.213, "mean_absolute_difference_as_percent_of_the_mean_size": 2.9, "mean_absolute_difference_in_changes_between_members_as_percent_of_their_mean_size": 56.2}, "B2GP-PLYP-D3(BJ) against ωB97M-V": {"on_each_member's_sign": {"agree": 3, "disagree": 0}, "on_each_pair's_order": {"agree": 2, "disagree": 0, "too_close_to_tell": 1}, "mean_difference": -0.203, "mean_absolute_difference_as_percent_of_the_mean_size": 2.5, "mean_absolute_difference_in_changes_between_members_as_percent_of_their_mean_size": 41.1}, "CCSD(T) against ωB97M-V": {"on_each_member's_sign": {"agree": 3, "disagree": 0}, "on_each_pair's_order": {"agree": 2, "disagree": 0, "too_close_to_tell": 1}, "mean_difference": -0.06, "mean_absolute_difference_as_percent_of_the_mean_size": 1.6, "mean_absolute_difference_in_changes_between_members_as_percent_of_their_mean_size": 35.6}}}, {"quantity": "the adiabatic electron affinity, in eV", "methods_and_checks": ["Single points in PySCF, in a triple-zeta basis with diffuse functions (quadruple zeta for CCSD(T)), on ωB97X-D3(BJ) structures, with a shared spin–orbit shift and, unless the value is vertical, zero-point energy. A member may never have been made. Each ion has the lowest form that any start reached. Other isomers weren't searched for, and may lie lower. The check that follows covers only the members that are marked as within it. On 36 measured adiabatic electron affinities of transition metals' compounds (mostly oxides and carbonyls, with only two halides), ωB97M-V is off by a mean of 0.20 eV (9.8%), which passes the limit of 12% that was set beforehand, as do its trends."], "members": [{"member": "WCl4", "ωB97M-V": 2.3, "PBE0-D3(BJ)": 2.12, "r²SCAN-D4": 1.97, "B2GP-PLYP-D3(BJ)": 2.1, "CCSD(T)": 2.26}, {"member": "WHCl4", "ωB97M-V": 3.24, "PBE0-D3(BJ)": 3.01, "r²SCAN-D4": 2.91, "B2GP-PLYP-D3(BJ)": 3.0, "CCSD(T)": 3.15}, {"member": "WH2Cl4", "ωB97M-V": 3.55, "PBE0-D3(BJ)": 3.3, "r²SCAN-D4": 3.17, "B2GP-PLYP-D3(BJ)": 3.24, "CCSD(T)": 3.39}], "agreement": {"margin": 0.05, "all methods": {"on_each_member's_sign": {"agree": 3, "disagree": 0}, "on_each_pair's_order": {"agree": 3, "disagree": 0}}, "PBE0-D3(BJ) against ωB97M-V": {"on_each_member's_sign": {"agree": 3, "disagree": 0}, "on_each_pair's_order": {"agree": 3, "disagree": 0}, "mean_difference": -0.22, "mean_absolute_difference_as_percent_of_the_mean_size": 7.3, "mean_absolute_difference_in_changes_between_members_as_percent_of_their_mean_size": 5.6}, "r²SCAN-D4 against ωB97M-V": {"on_each_member's_sign": {"agree": 3, "disagree": 0}, "on_each_pair's_order": {"agree": 3, "disagree": 0}, "mean_difference": -0.347, "mean_absolute_difference_as_percent_of_the_mean_size": 11.4, "mean_absolute_difference_in_changes_between_members_as_percent_of_their_mean_size": 4.0}, "B2GP-PLYP-D3(BJ) against ωB97M-V": {"on_each_member's_sign": {"agree": 3, "disagree": 0}, "on_each_pair's_order": {"agree": 3, "disagree": 0}, "mean_difference": -0.25, "mean_absolute_difference_as_percent_of_the_mean_size": 8.3, "mean_absolute_difference_in_changes_between_members_as_percent_of_their_mean_size": 8.8}, "CCSD(T) against ωB97M-V": {"on_each_member's_sign": {"agree": 3, "disagree": 0}, "on_each_pair's_order": {"agree": 3, "disagree": 0}, "mean_difference": -0.0967, "mean_absolute_difference_as_percent_of_the_mean_size": 3.2, "mean_absolute_difference_in_changes_between_members_as_percent_of_their_mean_size": 9.6}}}, {"quantity": "the peak of the total cross section for ionisation by electrons, in Å²", "methods_and_checks": ["The binary-encounter-Bethe (BEB) model, on PySCF's Hartree–Fock orbitals with its threshold moved to DFT's ionisation energy, or on G₀W₀'s levels from ωB97X-D3(BJ). Both have core potentials beyond Ne. On 1 measured peak cross section of a transition metal's compound, BEB on Hartree–Fock's levels is off by 0.30 Å² (2.0%), but that is too few to judge."], "members": [{"member": "WCl4", "BEB on Hartree–Fock's levels": 16.0, "BEB on G₀W₀'s levels": 18.6}, {"member": "WHCl4", "BEB on Hartree–Fock's levels": 16.3, "BEB on G₀W₀'s levels": 19.1}, {"member": "WH2Cl4", "BEB on Hartree–Fock's levels": 16.7, "BEB on G₀W₀'s levels": 19.5}], "agreement": {"BEB on G₀W₀'s levels against BEB on Hartree–Fock's levels": {"on_each_member's_sign": {"agree": 3, "disagree": 0}, "on_each_pair's_order": {"agree": 3, "disagree": 0}, "mean_difference": 2.73, "mean_absolute_difference_as_percent_of_the_mean_size": 16.7, "mean_absolute_difference_in_changes_between_members_as_percent_of_their_mean_size": 28.6}}}, {"quantity": "the mean static electronic polarisability, in Å³", "methods_and_checks": ["ωB97M-V without its VV10 term, in PySCF, with all electrons in x2c-TZVPPall and diffuse functions. The polarisability is the electronic part alone, from the dipole in small static fields. The check that follows covers only the members that are marked as within it. On 16 measured polarisabilities (of hydrides, halides, three metallocenes and OsO4), ωB97M-V is off by a mean of 0.31 Å³ (3.6%), which passes the limit of 6% that was set beforehand, as do its trends."], "members": [{"member": "WCl4", "ωB97M-V": 15.3}, {"member": "WHCl4", "ωB97M-V": 15.7}, {"member": "WH2Cl4", "ωB97M-V": 16.3}]}]}